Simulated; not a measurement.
{"material": "amorphous Si₃₀Ga₂₆Zn₂₅W₁₉ oxide", "nominal_atomic_percent": {"Ga": 9.25, "O": 64.41, "Si": 10.68, "W": 6.76, "Zn": 8.9}, "how_its_cells_were_made": "The learned potential PET-MAD-S 1.6 cooled 6 melts of about 101 atoms (starting temperature 3700 to 4200 K) at 80 to 92 K/ps, with its pressure corrected to DFT's, to 45% of their starting temperature, and then to 300 K in a few ps. VASP, in r²SCAN+rVV10 without spin, then relaxed each glass's atoms and volume at 0 K. Springs kept the hot anions from pairing. So fast a quench leaves more disorder than a real glass has, and the composition may really crystallise or unmix.", "cell": "Number 3 of 6. One cell's values scatter about the glass's.", "atoms_in_the_cell": {"Ga": 10, "O": 65, "Si": 10, "W": 7, "Zn": 9}, "structure": {"method": "A learned potential's quench, last relaxed in r²SCAN+rVV10 by our DFT code.", "cubic_cell_side_angstrom": 11.276, "positions_angstrom": {"Ga": [[8.1, 1.8, 5.54], [7.05, 7.32, 0.23], [5.02, 8.84, 9.86], [5.29, 3.47, 11.2], [5.34, 0.69, 9.53], [2.71, 3.83, 5.86], [6.1, 0.78, 3.66], [7.69, 9.85, 10.35], [8.07, 6.9, 8.58], [3.87, 6.21, 0.4]], "O": [[3.68, 4.81, 4.36], [3.13, 9.05, 10.36], [4.76, 11.16, 2.84], [7.05, 8.23, 9.63], [7.81, 9.03, 0.79], [4.16, 3.07, 6.74], [9.56, 7.69, 7.95], [7.48, 0.39, 4.68], [11.01, 4.98, 8.91], [5.19, 0.55, 6.39], [9.91, 7.65, 1.23], [0.2, 3.63, 3.56], [5.16, 2.26, 4.38], [1.02, 7.42, 7.94], [5.12, 1.64, 11.14], [9.05, 1.19, 7.02], [1.19, 9.39, 3.73], [11.2, 9.61, 8.77], [3.13, 10.04, 6.72], [2.21, 4.1, 7.81], [4.39, 6.6, 6.12], [1.12, 10.82, 10.73], [10.44, 0.75, 9.46], [6.61, 6.67, 7.4], [2.71, 0.46, 4.36], [2.57, 6.05, 10.4], [9.44, 2.86, 1.61], [4.54, 4.62, 1.1], [8.34, 1.11, 10.96], [1.39, 8.86, 1.14], [10.84, 5.29, 0.42], [9.88, 9.93, 11.05], [6.79, 3.76, 2.64], [8.53, 6.42, 10.63], [1.12, 0.64, 2.2], [9.2, 5.38, 3.06], [3.67, 1.44, 8.81], [2.14, 3.22, 10.36], [8.55, 5.13, 7.85], [10.99, 7.42, 10.17], [2.85, 7.59, 4.31], [6.94, 1.19, 2.0], [4.72, 4.04, 9.51], [5.55, 9.03, 6.46], [9.11, 3.1, 4.8], [1.43, 2.6, 5.63], [3.17, 7.06, 1.87], [8.36, 10.62, 8.89], [4.4, 7.71, 8.46], [10.82, 1.01, 4.62], [5.0, 10.4, 8.56], [5.23, 7.38, 11.17], [6.73, 2.85, 6.37], [6.89, 6.57, 1.96], [7.15, 3.63, 0.01], [10.63, 3.76, 6.73], [9.68, 10.04, 2.49], [6.91, 5.63, 4.8], [9.25, 2.96, 9.02], [1.91, 5.59, 5.79], [0.59, 6.62, 2.82], [5.93, 10.4, 10.75], [6.86, 1.5, 8.82], [3.21, 10.81, 1.03], [3.32, 2.38, 2.31]], "Si": [[5.27, 2.15, 6.01], [10.06, 6.64, 11.24], [10.95, 8.02, 8.65], [9.42, 9.2, 1.21], [4.67, 10.36, 6.96], [9.85, 4.17, 8.12], [2.22, 9.88, 0.14], [5.27, 7.54, 7.09], [10.97, 10.62, 10.0], [3.23, 6.23, 5.07]], "W": [[7.93, 2.29, 0.94], [7.46, 5.34, 3.14], [8.68, 1.16, 8.76], [3.23, 3.16, 8.98], [2.85, 0.71, 2.62], [1.76, 7.85, 2.7], [10.97, 2.74, 4.99]], "Zn": [[2.55, 7.53, 9.13], [7.11, 4.84, 6.57], [1.02, 4.91, 10.43], [10.62, 4.47, 2.11], [4.56, 3.77, 2.97], [0.84, 5.55, 7.38], [5.31, 0.0, 1.03], [11.11, 10.9, 3.26], [2.25, 9.96, 5.17]]}}, "density": {"method": "The volume that VASP's r²SCAN+rVV10 gave after the learned potential's quench.", "known_error": "It was 4% from the measured density (root mean square) in 45 oxide glasses and dense films.", "g_per_cm3": 4.51}, "thermal_conductivity": {"method": "Calculated by the harmonic theory of Allen and Feldman, in r²SCAN+rVV10 without spin, by our plane-wave PAW DFT code. That relaxed the cell's atoms again at its volume, to 0.003 eV/Å, and found its force constants by perturbation theory, at 500 eV and Γ. They were interpolated to 4×4×4 wavevectors, with the long-ranged forces of the Born charges. A mode's diffusivity sums its couplings to the others by the heat flux, and we gave that sum's delta function a Gaussian's standard deviation of 1.1 meV, which is four spacings of the lower half of the modes. The modes have Bose–Einstein statistics, and the structure is frozen at every temperature. Anharmonicity, the long free paths of sound waves, any electrons' heat and a film's interfaces are left out.", "known_error": "It usually reads low, and it failed its check on films. For about 55 bulk oxide glasses at room temperature, it gave a median 0.8 of the measured value, and 0.65 to 1.1 for eight in ten. About a quarter of those were measured as diffusivities, which we multiplied by our own heat capacities. For 19 oxide and nitride films the median was 0.8 too, but that range was 0.5 to 1.6, and it predicted the changes between one laboratory's films no better than assuming none. In–Zn and In–Ga–Zn oxides read 0.45 to 0.75, and no oxide of Hf or Zr could be checked. Other temperatures are nearly unchecked, and the cold values can be much lower still, as Si₃N₄'s was at 100 K.", "at_300_k_w_per_m_k": 0.545, "along_x_y_and_z_at_300_k_w_per_m_k": [0.55, 0.537, 0.548], "by_temperature_w_per_m_k": {"100 K": 0.323, "150 K": 0.415, "200 K": 0.473, "250 K": 0.514, "300 K": 0.545, "400 K": 0.587, "500 K": 0.613, "600 K": 0.629}}, "dielectric_response": {"method": "Perturbation theory in r²SCAN+rVV10 by our DFT code, on a shifted 2×2×2 mesh, with the ions' part from the harmonic modes at Γ. One soft mode can dominate that part in a cell.", "known_error": "These weren't themselves checked against measurements. In 356 oxide cells both constants were a median 2% above those of a method in VASP, whose static constant erred by about 25% against measured oxides. That one was 1.6 to 1.8 times too high for five of nine films with much La or Zr, and only 0.4 to 0.6 of the four highest measured constants, those of Nb₂O₅, SrTa₂O₆, LaLuO₃ and a bismuth borate.", "electronic_dielectric_constant": 2.98, "static_dielectric_constant": 8.58, "mean_born_charges_e": {"Ga": 2.99, "O": -1.78, "Si": 3.35, "W": 4.62, "Zn": 2.2}}, "run_times": ["r²SCAN+rVV10 relaxation, perturbation theory with a field and Allen–Feldman sums in our DFT code (101 atoms): 611 s on 16 vCPUs (AMD EPYC)."]}